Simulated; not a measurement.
{"formula": "Zr2CoSb", "space_group": "P2_1/m", "property": "relaxed structure and formation energy", "method": {"name": "r²SCAN", "program": "dft", "known_error": "On magnetic metals in our tests, it missed measured formation enthalpies by 0.08 eV per atom and volumes by 2% on average. Its competing phases and elements may have used any of our builds. Put on one zero, their energies agreed within 0.13 meV per atom in nine of ten, but about one magnetic run in fifty ended in another state."}, "notes": ["A learned potential took the relaxation's first steps, and DFT finished it. No distortion of lower symmetry was looked for, except any that an order of spins or orbitals brings, so the crystal may be unstable against one.", "The values with spin–orbit coupling rest on a further run, with no atom moved and the spins started along c. All the others leave it out.", "The hull is built from a list of measured and predicted phases of these elements, in the same method. Most of those were relaxed by a learned potential and then loosely by DFT, which in a few left the potential's cell as it was.", "In our tests the cohesive energies of 22 transition metals missed by 0.4 eV per atom on average, and a compound carries its elements' errors in proportion.", "The states at the Fermi level are averaged over about 0.1 eV.", "A label such as Zr1 counts that element's sites, in the structure's order.", "The formation energy is relative to ω-Zr (lower in r²SCAN than its usual form), ferromagnetic fcc Co (lower in r²SCAN than its usual form) and rhombohedral Sb.", "Our list of phases has no other structure of this formula, so none was compared.", "r²SCAN puts the magnetic metals Cr, Fe and Co too low in energy beside many of their compounds, so one that has been made can seem unstable, most of all where that element is among its competing phases. In our tests, the formation energies of CoSb, Co₂P, Zr₂Co, HfCo₂, FeGe, FeSi and Cr₃Si lay about 0.1 to 0.2 eV per atom above measured ones, but those of Pt's alloys with Cr or Fe (CrPt₃, FePt, FePt₃ and Fe₃Pt) lay about as far below."], "caution": "Some of these results are doubtful; see the notes after them.", "structure": {"cell": {"a": 5.645, "b": 3.804, "c": 7.833, "beta": 108.3}, "sites": [["Zr", "2e", 0.1739, 0.25, 0.4053], ["Zr", "2e", 0.7553, 0.25, 0.9462], ["Co", "2e", 0.1117, 0.25, 0.7922], ["Sb", "2e", 0.6203, 0.25, 0.2885]], "relaxed_in": "r²SCAN", "before_relaxation": {"source": "a calculated one from the Alexandria database", "space_group": "P2_1/m", "cell": {"a": 5.693, "b": 3.793, "c": 7.822, "beta": 108.61}, "sites": [["Zr", "2e", 0.1724, 0.25, 0.4001], ["Zr", "2e", 0.7565, 0.25, 0.9479], ["Co", "2e", 0.1181, 0.25, 0.7977], ["Sb", "2e", 0.6224, 0.25, 0.2906]]}}, "values": {"formation_energy_eV_per_atom": -0.569, "energy_above_hull_meV_per_atom": 81, "cohesive_energy_eV_per_atom": 5.23, "band_gap_eV": 0.0, "states_at_fermi_level_per_eV_per_atom": 0.59, "unenhanced_sommerfeld_coefficient_mJ_per_K2_per_mol_of_atoms": 1.4, "density_g_per_cm3": 7.55, "volume_Å3_per_atom": 19.96, "magnetic_order": "antiferromagnetic", "kind_of_order_is_decided_in_this_method": true, "net_moment_μB_per_formula_unit": 0.0, "formation_energy_with_spin_orbit_eV_per_atom": -0.569, "band_gap_with_spin_orbit_eV": 0.0, "states_at_fermi_level_with_spin_orbit_per_eV_per_atom": 0.59, "dimensions_of_bonding": 3, "is_polar": false, "nearest_neighbours_Å": {"Co–Sb": 2.63, "Zr–Co": 2.65}, "neighbours": {"Zr1": "3 Co (2 at 2.65 and 1 at 3.16 Å), 4 Sb (1 at 2.94, 1 at 2.97 and 2 at 3.00 Å) and 5 Zr (2 at 3.39, 2 at 3.47 and 1 at 3.63 Å)", "Zr2": "3 Co (1 at 2.65 and 2 at 2.72 Å), 3 Sb at 3.01 Å and 9 Zr at 3.24 to 3.80 Å [1 more Co at 3.45 Å]", "Co": "2 Sb at 2.63 Å and 6 Zr (3 at 2.65, 2 at 2.72 and 1 at 3.16 Å)", "Sb": "2 Co at 2.63 Å (93° apart) and 7 Zr at 2.94 to 3.01 Å"}, "shortest_distances_of_other_pairs_Å": {"Co–Co": 3.8, "Sb–Sb": 3.8}, "lowest_mixture_of_other_formulas": [{"formula": "Zr6CoSb2", "space_group": "P-62m", "share_of_atoms": 0.45, "formation_energy_eV_per_atom": -0.609, "structure_is_from": "the Materials Project"}, {"formula": "ZrCoSb", "space_group": "F-43m", "share_of_atoms": 0.45, "formation_energy_eV_per_atom": -0.765, "structure_is_from": "OQMD"}, {"formula": "ZrCo", "space_group": "Pm-3m", "share_of_atoms": 0.1, "formation_energy_eV_per_atom": -0.318, "structure_is_from": "the Materials Project"}], "energy_above_that_mixture_meV_per_atom": 81}, "notes_on_the_results": {"notes": ["The relaxed crystal is itself among the listed phases, one built by analogy with a form of Zr₂CoP.", "Only some starts reach its moments, and DFT often gives such a metal moments that the real one lacks, so this one's may not be real."]}, "run_times": {"relaxation_and_ground_state": ["The learned potential PET-OMat, first guess at the structure, which DFT may not use (8 atoms): 10 s on 4 vCPUs (AMD EPYC).", "r²SCAN single point, 6 runs (8 atoms): from 15 s to 21 s (both of those: 288 k-points, light settings) on 4 vCPUs (Intel Xeon), summing to 1.8 min.", "r²SCAN single point, 16 runs: from 8 s (8 atoms, 280 k-points, spin-polarised, light settings) to 52 s (16 atoms, 140 k-points, spin-polarised, light settings) on 16 vCPUs, summing to 8.2 min.", "r²SCAN relaxation, 5 runs (spin-polarised): from 23 s (8 atoms, 240 k-points, 7 steps) to 70 s (16 atoms, 144 k-points, 6 steps) on 16 vCPUs, summing to 3.4 min.", "r²SCAN single point with band energies (16 atoms, 320 k-points, bands at 384 k-points, spin-polarised): 1.9 min on 16 vCPUs (Intel Xeon).", "r²SCAN single point with density of states (16 atoms, 80 k-points, 640-point k-mesh for the density of states, spin-polarised): 34 s on 16 vCPUs (AMD EPYC).", "r²SCAN+SOC single point with density of states (16 atoms, 80 k-points, 640-point k-mesh for the density of states): 5.3 min on 16 vCPUs (Intel Xeon).", "Together these used 5.3 vCPU-hours."]}}